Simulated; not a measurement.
{"property": "adsorption energy", "adsorbate": "C6H6", "adsorbate_name": "benzene", "adsorbate_formula": "C6H6", "surface": "amorphous SiO₂ with 4.1 OH per nm²", "series": ["Adsorption of substituted benzenes on amorphous SiO₂ with 4.1 OH per nm², changing the substituent", "Adsorption of aromatic rings on amorphous SiO₂ with 4.1 OH per nm², changing the ring", "Adsorption of C6H6 on hydroxylated amorphous oxides, changing the oxide", "Adsorption of C6H6 on hydroxylated SiO₂, changing its form and face", "Adsorption of C6H6 on the metals, nitrides and oxides that meet in selective deposition, changing the surface", "Adsorption of C6H6 on amorphous SiO₂, changing how the surface is ended"], "definition": "The energy of the slab with one adsorbate, less those of the relaxed clean slab and the free adsorbate, so that a negative one means binding. It has no zero-point, thermal or spin–orbit term.", "method": "Plane-wave PAW DFT, with a dipole correction and Gaussian smearing of 0.01 eV, extrapolated to none. r²SCAN+rVV10 relaxed the slabs at a cutoff of 570 eV with the Γ point. rev-vdW-DF2, RPBE-D3, HSE06-D3 and ωB97M-V are self-consistent single points on those structures, at 510 eV (570 for ωB97M-V). D3 is the dftd3 library's, with zero damping for RPBE and Becke–Johnson damping for HSE06. The free adsorbate is in a box, at Γ, relaxed from a conformer that the learned potential OrbMol chose. The DFT code's cutoffs are the middle of a smooth edge, and its single points have its search for lower electronic states. The slab's runs have no spin, and that with the adsorbate was tested for a magnetic state.", "slab": "The slab was cut from a glass that the learned potential PET-MAD-S 1.6 quenched from the melt, and that r²SCAN+rVV10 relaxed to zero stress. Its lower part is held, and the cut bonds there are capped with H or OH. That potential chose which silanols to condense, and annealed the top, and r²SCAN+rVV10 then chose among several forms. Its cell has 60 O, 29 Si and 12 H, and one adsorbate on one side, which is 0.69 per nm².", "search": "The learned potential PET-MAD with D3 and another learned potential proposed poses from 240 starts and 52 further moves. DFT took a few steps in 10 trials, and went on to relax 4. The search was for the whole molecule, and didn't look for its reactions, whose products may lie much lower. Starts were put in contact, so a barrier may lie between the gas and a structure here.", "known_errors": "Against 14 measured energies of small molecules on hydroxylated silica, r²SCAN+rVV10 failed our check. It missed them by 0.51 eV on average (95% of their mean), mostly binding too strongly, and changes between like cases by 0.30 eV (326%). The other methods' errors in the energies were 83% in rev-vdW-DF2, 78% in RPBE-D3, 101% in HSE06-D3 and 93% in ωB97M-V. All but one of those cases set a powder against the best site of a small patch of glass, which has deep hollows and strained Si. They leave out additions across a Si–O bond, by a rule made after the first results. On quartz, the one crystal, r²SCAN+rVV10's error was 5%. In 76 adsorptions of molecules on silicon and, less often, its oxide and nitride, mostly weak ones, the mean differences from our values corrected to CCSD(T) were 8% (0.05 eV) for r²SCAN+rVV10, 10% for rev-vdW-DF2, 12% for ωB97M-V, 15% for RPBE-D3 and 17% for HSE06-D3. In 70 random cases, two searches that were at least as thorough as this one differed by over 0.05 eV in five (by up to 1.2 eV, or about 50%), and in a sixth only one of them found a minimum with the molecule whole. So a lower structure is missed in a few per cent or more. In 25 cases, 1.3 to 2 times the area moved the energy by 0.02 eV on average (1%), and 0.19 at most. In 27 cases on nine crystalline faces, a slab half as thick again moved it by 0.01 eV on average (1%) and 0.08 at most, but on rutile TiO₂(110) the thickness moved it by up to 0.3 eV (12%). ", "notes": ["This is one patch of 1.5 nm² of one glass, whose sites differ from each other and from other patches'. It has strained small rings, and hollows about 5 Å deep.", "The energies here count from a higher, metastable form."], "adsorption_energy_eV": {"r²SCAN+rVV10": -0.66, "rev-vdW-DF2": -0.61, "RPBE-D3": -0.68, "HSE06-D3": -0.78, "ωB97M-V": -0.71}, "agreement": "The 5 functionals agree on the sign. They span 0.17 eV, or 26% of r²SCAN+rVV10's value.", "log10_of_the_desorption_rate_per_s": {"about": "Only an estimate, which takes the binding energy for the barrier. Its prefactor of 1e16 per second is assumed, and could be off by two or three powers of ten. Each 0.1 eV of error in the energy is about another, and r²SCAN+rVV10 mostly binds too strongly, so the true rate is probably higher, and may lie outside the range. A reaction may come first.", "150 °C": {"r²SCAN+rVV10": 8, "range_over_the_functionals": [7, 9]}, "300 °C": {"r²SCAN+rVV10": 10, "range_over_the_functionals": [9, 11]}}, "in_r²SCAN+rVV10": {"geometry": {"about": "A bond here is a distance within 0.4 Å of the sum of two covalent radii, or 0.3 Å with H.", "binding": "No atom of it is within bonding distance of the surface, and it has no ordinary hydrogen bond.", "pair_that_comes_nearest_to_a_bond_ang": {"adsorbate C to surface H": 2.35}, "height_of_its_lowest_C_over_the_outermost_O_ang": -1.43, "largest_move_in_the_slab_but_for_H_ang": {"O": 0.06}, "shortest_distance_to_its_periodic_images_ang": 7.76}, "parts_of_the_energy_eV": {"straining_the_slab": 0.02, "straining_the_adsorbate": 0.0, "joining_the_two_in_those_shapes": -0.68}, "rVV10's_term_within_the_whole_eV": -0.38, "bader_charges_e": {"net_on_the_adsorbate's_atoms": 0.04}, "dipole_of_the_free_adsorbate_debye": 0.0, "shift_of_the_vacuum_level_on_adsorption_eV": -0.01, "structure": {"about": "In Å, from the slab's nearest atom, with z along the outward normal.", "cell_ang": [[12.048, 0.0, 0.0], [-0.184, 12.041, 0.0], [0.0, 0.0, 32.0]], "adsorbate": ["C 3.81 -1.66 -1.07", "C 4.32 -0.38 -0.93", "C 3.69 0.54 -0.10", "C 2.54 0.17 0.59", "C 2.02 -1.11 0.45", "C 2.65 -2.03 -0.38", "H 4.30 -2.38 -1.71", "H 5.22 -0.10 -1.47", "H 4.10 1.54 0.01", "H 2.06 0.88 1.26", "H 1.16 -1.43 1.03", "H 2.25 -3.03 -0.49"], "nearest_atoms_of_the_slab": ["H 0.00 0.00 0.00", "O 6.37 -4.00 -0.88", "O 7.25 -1.95 -2.31", "O 2.07 -2.79 -3.63", "O -0.78 0.58 -0.04", "O -0.65 -3.76 -0.08", "O 3.07 -5.11 -2.56", "O 2.09 2.49 -2.15", "H 7.65 -1.02 0.26", "O 0.28 3.04 -0.41", "O 1.81 -0.13 -3.20", "Si 7.51 -2.86 -0.95", "O 7.23 2.65 -0.46", "O 8.07 1.34 -2.67", "O 7.42 -1.96 0.36", "H -0.77 -4.30 0.70", "Si 2.13 -4.42 -3.70", "O 8.50 0.37 -0.22", "Si 8.38 1.73 -1.10", "Si 6.27 -5.48 -1.46", "Si -0.72 1.89 -1.01", "H 7.14 3.58 -0.69", "O 2.40 4.80 -0.95", "O 4.26 2.32 -4.26", "O 4.88 -6.08 -0.90", "O 6.17 -5.43 -3.11", "Si 1.29 3.75 -1.47", "O 0.64 -4.96 -3.46"]}}, "orbital_levels_from_the_vacuum_eV": {"about": "A thin slab's edges differ from a thick crystal's, and may be those of either face. An empty level within 1.2 eV of the vacuum is left out.", "r²SCAN+rVV10": {"clean_slab_over_the_whole_zone": {"highest_filled": -8.15, "lowest_empty": -1.94}, "free_adsorbate": {"highest_filled": -6.51}, "with_the_adsorbate_on_the_mesh": {"highest_filled": -6.71, "lowest_empty": -1.91, "shares_of_those_on_the_adsorbate": [0.97, 0.05]}}, "HSE06": {"clean_slab_over_the_whole_zone": {"highest_filled": -9.09, "lowest_empty": -1.75}, "free_adsorbate": {"highest_filled": -6.95}, "with_the_adsorbate_on_the_mesh": {"highest_filled": -7.11, "lowest_empty": -1.69, "shares_of_those_on_the_adsorbate": [0.97, 0.05]}}}, "runs_below": "They are those on the slab with its adsorbate, and any that ran out of memory. The references' had like inputs, and are left out with their warnings. The first steps were stopped after six on purpose, which the DFT code can call a failure.", "run_times": ["relaxations with a learned potential, and not DFT (113 atoms): 126 s on one shared H100.", "search for poses with the learned potential PET-MAD-S 1.6.0 and D3 (113 atoms): 2,036 s on 16 vCPUs (AMD EPYC).", "r²SCAN+rVV10 first steps from several poses in the DFT code, 3 runs (113 atoms): 159 to 449 s each on 8 vCPUs (AMD EPYC).", "r²SCAN+rVV10 relaxation, 4 runs (113 atoms): 224 to 293 s each on 8 vCPUs (AMD EPYC).", "r²SCAN+rVV10 single point (113 atoms): 278 s on 8 vCPUs (AMD EPYC).", "rev-vdW-DF2 and RPBE single points (113 atoms): 54 s on 8 vCPUs (AMD EPYC).", "HSE06 single point (113 atoms): 17 s on one H100.", "ωB97M-V single point (113 atoms): 20 s on one H100."]}